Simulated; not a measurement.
{"material": "Ce(111) on LaAlO₃(11−20) (rhombohedral perovskite structure)", "family": "metal films on ceramics with which they would react", "design": {"metal": "Ce(111)", "substrate": "LaAlO3(11-20)"}, "method": "The DFT code. r²SCAN+rVV10 with PAW at 450 eV, with spin where the film is Fe, Co, Ni or Cr. A film of four planes (six for Ga, Sb and Bi) is strained to share a cell with the ceramic's slab, usually of up to 140 atoms. PET-MAD picks the best of 16 placings, and DFT relaxes the ceramic's upper half and the film's two nearest planes, with the rest of the film rigid. Barriers use the bulk's HSE06 band edges. Each material's crystal, surface energy and band edges were calculated once beforehand, and aren't among a design's timed runs.", "check_against_measurements": {"summary": "This method failed its check. On 45 pairs that would react, changes in the work of adhesion were 1.3 J/m² from those of liquid drops, mostly read at second hand, where 0.45 was allowed and predicting none gives 0.94. Under half of the large changes had the right sign. The drops' works were divided by 0.78, for temperature. A real drop lies on the products of its reaction, while this film lies on the unreacted crystal. The angle was not scored, and the height and any barrier are unchecked.", "properties": {}}, "no_result": "A structure did not settle.", "run_times": ["search of a film's placings with PET-MAD (176 atoms): 198 s on 16 vCPUs (AMD EPYC).", "r²SCAN+rVV10 relaxation of a slab, 8 runs (56 to 176 atoms): 1,710 to 9,488 s each on 16 vCPUs (AMD EPYC, Intel Xeon).", "r²SCAN+rVV10 relaxation of a slab (120 atoms): 75 s on 16 vCPUs (Intel Xeon)."]}